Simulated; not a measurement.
{"material": "Ta₅Si₃ on AlGaN₂(0001)", "family": "contacts to nitride semiconductors", "design": {"semiconductor": "AlGaN2", "face": "(0001)", "contact": "Ta5Si3"}, "name": "Ta₅Si₃ on AlGaN₂(0001)", "semiconductor": "AlGaN2", "semiconductor_face": "(0001)", "contact": "Ta5Si3", "contact_structure": "relaxed from COD 1528331", "contact_space_group": "I4/mcm", "spin": "none, so any magnetic order is left out", "terminating_element": null, "segregated_element": null, "method": "Periodic cells of alternating semiconductor and contact, each with two interfaces and its own orientation of the contact, which takes the strain. The learned potential PET-MAD chose each cell's endings and arrangement. Our DFT code then relaxed all but the semiconductor's middle in r²SCAN (PAW, 480 eV). A barrier joins r²SCAN's Fermi level to the bulk's HSE06 band edges through the electrostatic potential in that middle, with spin–orbit coupling in the valence edge. It is the named face's, and the interface energy is the mean of that face's and the opposite one's. The interface energy is against the bulk semiconductor and the strained contact, whose strain energy is the learned potential's, at the chemical potentials given, which are in the middle of any range that is left free, and against the pure element for any added atoms. That with no reservoir has each cell at the potentials that favour it least, of those that the two crystals allow with the difference between the two mixed elements held as given. A relaxation has settled once its forces are under 0.12 eV/Å and the next step promises under 0.03 eV, or once they are under 0.35 eV/Å and two steps have gained under 0.03 eV.", "check_against_measurements": {"summary": "This method failed its comparison with measurements on such contacts. Against published electron barriers of 13 contacts on GaN and AlN, it was 1.16 eV off (root mean square), though studies of n-type and p-type layers differ by more than that among themselves. Within one study, the difference between two contacts was 1.00 eV off, which is worse than the 0.42 eV of predicting none. AlGaN₂, BN, most compounds and interface energies are unchecked. That comparison came before the search was made to favour stoichiometric faces, and a rerun of most of its cases was still worse than predicting none. The calculated gaps of GaN and AlN are 3.15 and 5.61 eV, against a measured 3.43 (Liu et al., MRS Proceedings) and 6.02 (Physical Review B 82, 075208, 2010). So these values are this method's, and aren't known to be a real contact's.", "properties": {}}, "notes": ["across this face the ordered alloy is a stack of pure planes, and each face is tried with only three of its four endings, so which parent compound's layer the contact meets, and a surplus of up to a plane, needn't be a preference", "on this polar face the barrier is rough, as the potential's slope in the semiconductor's middle is followed in a straight line to the face", "every interface is clean and at 0 K; the search lets the outer 3 to 4 Å of each crystal mix, which for a reactive metal can take up most or all of the contact, as that may be only 11 Å thick", "the search is short and can miss the lowest arrangement, and the barriers have no image lowering or band bending", "the k-mesh is shifted to leave out the zone's centre, so states at a band's very edge aren't sampled; a negative barrier means that the Fermi level lies in the band, and its size is rough", "VASP supplied the band edges' small steps from the k-mesh to the true extrema, and the spin–orbit shift", "the two mixed elements' chemical potentials differ as the energies of formation of AlN and GaN do, or as nearly as the contact allows", "in choosing the cells, any more or less N than a stoichiometric face has was priced at whichever end of the semiconductor's range of chemical potentials favours it least", "AlGaN₂ is an ordered crystal, which stands for the alloy with equal parts", "the search could add or remove outer atoms, so the element that meets the contact needn't be the one that usually ends this face"], "electron_barrier_eV": 1.93, "hole_barrier_eV": 2.25, "hse06_band_gap_eV": 4.18, "interface_energy_J_per_m2": 2.23, "interface_energy_with_no_reservoir_J_per_m2": 2.31, "values_are": "means over the cells", "cells_without_a_result": 0, "barrier_standard_error_eV": 0.19, "barrier_standard_error_is": "from the 0.27 eV by which such a contact's cells usually scatter", "chemical_potentials_against_the_elements_eV": {"Al": -2.6, "Ga": -0.65, "N": -0.65, "Ta": -0.53, "Si": -0.89}, "cells": [{"contact_face": "(103)", "contact_strains_percent": [-3.6, -4.8], "area_angstrom2": 68.5, "formula": "Al32Ga41N73Si24Ta39", "electron_barrier_eV": 1.9, "hole_barrier_eV": 2.29, "interface_energy_J_per_m2": 2.17, "rough_electron_barrier_at_the_opposite_face_eV": 1.39, "k_mesh": [4, 4, 1], "largest_force_eV_per_angstrom": 0.116, "relaxation_settled": true, "thickest_mixed_layer_angstrom": 0.5, "contact_atoms": 63, "contact_atoms_over_3.6_angstrom_from_the_semiconductors": 40, "structure_from_the_learned_potential": {"lattice_angstrom": [[-6.291, 0.0, 0.0], [3.145, -10.896, 0.0], [1.785, -5.435, 37.781]], "species": ["Si", "Ta", "Ta", "Ta", "Si", "Ta", "Si", "Ta", "Si", "Ta", "Ta", "Ta", "N", "Ta", "Si", "Ta", "Si", "Ga", "N", "N", "N", "N", "N", "N", "N", "N", "Ga", "Ga", "Ga", "Ga", "Ga", "Ga", "Ga", "Ga", "N", "N", "N", "N", "N", "N", "N", "N", "Al", "Al", "Al", "Al", "Al", "Al", "Al", "Al", "N", "N", "N", "N", "N", "N", "N", "N", "Ga", "Ga", "Ga", "Ga", "Ga", "Ga", "Ga", "Ga", "N", "N", "N", "N", "N", "N", "N", "N", "Al", "Al", "Al", "Al", "Al", "Al", "Al", "Al", "N", "N", "N", "N", "N", "N", "N", "N", "Ga", "Ga", "Ga", "Ga", "Ga", "Ga", "Ga", "Ga", "N", "N", "N", "N", "N", "N", "N", "N", "Al", "Al", "Al", "Al", "Al", "Al", "Al", "Al", "N", "N", "N", "N", "N", "N", "N", "N", "Ga", "Ga", "Ga", "Ga", "Ga", "Ga", "Ga", "Ga", "Al", "N", "Al", "N", "N", "N", "N", "N", "Al", "N", "Al", "Al", "Al", "Al", "N", "Al", "N", "N", "Ga", "N", "N", "Ga", "N", "Ga", "N", "Ga", "Ga", "Ga", "Ga", "N", "N", "Ga", "Ta", "Si", "Si", "Ta", "Ta", "Ta", "Si", "Si", "Ta", "Ta", "Si", "Ta", "Si", "Ta", "Ta", "Si", "Ta", "Ta", "Ta", "Si", "Ta", "Si", "Ta", "Si", "Ta", "Ta", "Ta", "Si", "Ta", "Si", "Ta", "Si", "Ta", "Ta", "Ta", "Si", "Ta", "Si", "Ta", "Si", "Ta", "Ta", "Ta", "Si", "Ta", "Si", "Ta"], "cartesian_positions_angstrom": [[0.762, -3.828, -15.342], [-2.188, -0.39, -15.282], [-3.204, -3.051, -14.967], [-4.239, -5.885, -14.401], [-0.796, -2.33, -14.423], [-1.142, -9.586, -14.191], [-0.163, -7.211, -14.29], [-1.241, -4.855, -14.058], [-4.07, -1.13, -13.507], [1.608, -8.488, -12.865], [-0.158, -0.271, -12.861], [-5.194, -3.199, -12.752], [-2.788, -9.218, -12.887], [-2.053, -7.362, -12.586], [0.481, -10.723, -12.267], [-2.076, -2.489, -12.297], [-3.155, -4.864, -12.287], [0.289, -5.765, -12.221], [1.561, -8.184, -10.764], [0.008, -0.053, -10.637], [-4.778, -2.775, -10.597], [-1.616, -8.046, -10.602], [0.015, -10.858, -10.515], [-3.108, -5.444, -10.522], [-1.636, -2.734, -10.366], [0.087, -5.489, -10.33], [-3.136, -9.117, -9.992], [-0.045, -8.995, -9.945], [-4.733, -0.936, -9.946], [-0.008, -3.646, -9.792], [1.658, -6.441, -9.818], [-1.526, -0.852, -9.79], [-3.251, -3.636, -9.752], [-1.541, -6.322, -9.754], [-3.155, -9.088, -7.991], [-0.005, -9.064, -7.972], [-4.716, -0.914, -7.964], [-1.571, -0.904, -7.883], [-0.004, -3.627, -7.866], [1.606, -6.381, -7.884], [-3.174, -3.635, -7.851], [-1.574, -6.34, -7.846], [-0.013, -10.886, -7.347], [1.577, -8.196, -7.331], [-1.586, -8.181, -7.343], [-3.132, -10.89, -7.336], [0.021, -5.451, -7.295], [-1.582, -2.725, -7.291], [-4.735, -2.702, -7.281], [-3.145, -5.45, -7.262], [-1.58, -8.178, -5.455], [-3.148, -5.451, -5.404], [-4.724, -2.711, -5.412], [1.568, -8.178, -5.455], [0.006, -5.453, -5.425], [-1.578, -2.721, -5.421], [-3.152, 0.01, -5.457], [0.002, 0.01, -5.449], [-3.15, -9.078, -4.752], [1.571, -6.364, -4.743], [-0.003, -3.631, -4.746], [-0.005, -9.079, -4.756], [-1.569, -6.361, -4.75], [-3.151, -3.627, -4.742], [-4.719, -0.896, -4.75], [-1.576, -0.9, -4.761], [-3.145, -9.08, -2.798], [1.573, -6.356, -2.798], [0.0, -3.632, -2.798], [0.0, -9.08, -2.798], [-1.573, -6.356, -2.798], [-3.145, -3.632, -2.798], [-4.718, -0.908, -2.798], [-1.573, -0.908, -2.798], [-1.573, -8.172, -2.226], [-3.145, -5.448, -2.226], [-4.718, -2.724, -2.226], [1.573, -8.172, -2.226], [0.0, -5.448, -2.226], [-1.573, -2.724, -2.226], [-3.145, 0.0, -2.226], [0.0, 0.0, -2.226], [-1.573, -8.172, -0.334], [-3.145, -5.448, -0.334], [-4.718, -2.724, -0.334], [1.573, -8.172, -0.334], [0.0, -5.448, -0.334], [-1.573, -2.724, -0.334], [-3.145, 0.0, -0.334], [0.0, 0.0, -0.334], [-3.145, -9.08, 0.334], [1.573, -6.356, 0.334], [0.0, -3.632, 0.334], [0.0, -9.08, 0.334], [-1.573, -6.356, 0.334], [-3.145, -3.632, 0.334], [-4.718, -0.908, 0.334], [-1.573, -0.908, 0.334], [-3.145, -9.08, 2.3], [1.573, -6.356, 2.3], [0.0, -3.632, 2.3], [0.0, -9.08, 2.3], [-1.573, -6.356, 2.3], [-3.145, -3.632, 2.3], [-4.718, -0.908, 2.3], [-1.573, -0.908, 2.3], [-1.573, -8.172, 2.872], [-3.145, -5.448, 2.872], [-4.718, -2.724, 2.872], [1.573, -8.172, 2.872], [0.0, -5.448, 2.872], [-1.573, -2.724, 2.872], [-3.145, 0.0, 2.872], [0.0, 0.0, 2.872], [-1.555, -8.155, 4.761], [-3.121, -5.433, 4.765], [-4.714, -2.687, 4.786], [1.577, -8.158, 4.756], [0.009, -5.432, 4.774], [-1.577, -2.688, 4.771], [-3.158, 0.011, 4.78], [-0.013, 0.027, 4.77], [-3.136, -9.055, 5.432], [1.594, -6.345, 5.404], [-0.003, -3.6, 5.421], [0.009, -9.064, 5.443], [-1.561, -6.348, 5.41], [-3.136, -3.613, 5.426], [-4.739, -0.872, 5.458], [-1.572, -0.881, 5.468], [-1.561, -2.707, 8.054], [-3.122, -3.624, 7.419], [1.584, -8.17, 7.967], [-1.558, -6.363, 7.364], [0.006, -3.589, 7.406], [0.004, -9.072, 7.402], [-4.736, -0.878, 7.424], [1.591, -6.36, 7.367], [0.023, -5.437, 7.847], [-1.594, -0.92, 7.494], [-4.694, -2.689, 7.939], [-3.134, -5.458, 7.898], [-0.02, -10.877, 8.01], [-6.313, 0.017, 8.033], [-3.158, -9.096, 7.394], [-1.586, -8.188, 7.94], [0.054, -5.452, 9.716], [-4.649, -2.701, 9.804], [-1.609, -0.78, 10.687], [-3.136, -5.477, 9.816], [-0.048, -10.881, 9.927], [1.554, -6.373, 10.448], [-1.596, -8.188, 9.818], [-3.127, -9.032, 10.76], [-0.032, 0.04, 9.968], [0.16, -3.714, 10.503], [-4.765, -0.894, 10.604], [-1.549, -6.359, 10.341], [-3.216, -3.701, 10.585], [1.6, -8.176, 9.879], [-1.544, -2.74, 10.08], [-0.033, -9.03, 10.568], [-1.462, -2.92, 12.43], [-0.516, -6.866, 12.535], [-5.426, -1.95, 12.814], [-2.491, -5.325, 12.967], [0.586, -9.034, 13.304], [-5.623, -4.421, 13.396], [-4.546, -6.776, 13.458], [0.868, -11.613, 13.269], [-2.488, -8.228, 13.769], [-1.417, -10.9, 14.122], [-3.815, -10.267, 14.447], [-3.558, -2.63, 14.53], [-1.432, -4.106, 15.025], [-0.366, -6.456, 15.079], [-6.691, -1.758, 15.087], [-0.667, -8.968, 15.502], [-3.56, -5.534, 15.563], [-4.606, -8.268, 15.914], [0.702, -10.945, 16.277], [-2.281, -7.557, 16.357], [-5.65, -3.826, 16.655], [-1.45, -12.362, 16.704], [-2.558, -10.028, 16.84], [-5.385, -6.3, 17.269], [-2.451, -2.899, 17.205], [-1.443, -5.601, 17.665], [-0.456, -8.284, 18.066], [-3.771, -4.881, 18.095], [-3.528, -12.071, 18.367], [-4.614, -9.717, 18.493], [-3.518, -7.358, 18.645], [-0.623, -3.641, 18.932], [-0.457, -11.166, 18.941], [-4.59, -2.936, 19.368], [-5.595, -5.621, 19.81], [-2.242, -2.244, 19.778], [-2.532, -9.412, 20.131], [-1.432, -7.061, 20.303], [-2.495, -4.708, 20.346], [-2.306, -11.888, 20.669], [0.705, -8.497, 20.734], [-4.623, -11.186, 21.104], [-6.72, -3.016, 21.548], [-0.689, -10.48, 21.515], [-3.498, -6.725, 21.936], [-4.585, -4.389, 21.951], [-3.554, -2.061, 21.978]]}, "structure_relaxed_in_r2scan": {"lattice_angstrom": [[-6.291, 0.0, 0.0], [3.145, -10.896, 0.0], [1.778, -5.319, 37.876]], "species": ["Si", "Ta", "Ta", "Ta", "Si", "Ta", "Si", "Ta", "Si", "Ta", "Ta", "Ta", "N", "Ta", "Si", "Ta", "Si", "Ga", "N", "N", "N", "N", "N", "N", "N", "N", "Ga", "Ga", "Ga", "Ga", "Ga", "Ga", "Ga", "Ga", "N", "N", "N", "N", "N", "N", "N", "N", "Al", "Al", "Al", "Al", "Al", "Al", "Al", "Al", "N", "N", "N", "N", "N", "N", "N", "N", "Ga", "Ga", "Ga", "Ga", "Ga", "Ga", "Ga", "Ga", "N", "N", "N", "N", "N", "N", "N", "N", "Al", "Al", "Al", "Al", "Al", "Al", "Al", "Al", "N", "N", "N", "N", "N", "N", "N", "N", "Ga", "Ga", "Ga", "Ga", "Ga", "Ga", "Ga", "Ga", "N", "N", "N", "N", "N", "N", "N", "N", "Al", "Al", "Al", "Al", "Al", "Al", "Al", "Al", "N", "N", "N", "N", "N", "N", "N", "N", "Ga", "Ga", "Ga", "Ga", "Ga", "Ga", "Ga", "Ga", "Al", "N", "Al", "N", "N", "N", "N", "N", "Al", "N", "Al", "Al", "Al", "Al", "N", "Al", "N", "N", "Ga", "N", "N", "Ga", "N", "Ga", "N", "Ga", "Ga", "Ga", "Ga", "N", "N", "Ga", "Ta", "Si", "Si", "Ta", "Ta", "Ta", "Si", "Si", "Ta", "Ta", "Si", "Ta", "Si", "Ta", "Ta", "Si", "Ta", "Ta", "Ta", "Si", "Ta", "Si", "Ta", "Si", "Ta", "Ta", "Ta", "Si", "Ta", "Si", "Ta", "Si", "Ta", "Ta", "Ta", "Si", "Ta", "Si", "Ta", "Si", "Ta", "Ta", "Ta", "Si", "Ta", "Si", "Ta"], "cartesian_positions_angstrom": [[0.716, -3.886, -15.38], [-2.209, -0.478, -15.374], [-3.225, -3.103, -15.04], [-4.278, -5.944, -14.471], [-0.814, -2.374, -14.431], [-1.17, -9.659, -14.273], [-0.181, -7.293, -14.263], [-1.278, -4.938, -14.094], [-4.034, -1.171, -13.548], [1.798, -8.874, -13.669], [-0.096, -0.383, -12.788], [-5.177, -3.24, -12.83], [-2.664, -9.372, -12.812], [-2.164, -7.482, -12.614], [0.539, -10.752, -12.324], [-2.129, -2.533, -12.327], [-3.188, -4.96, -12.303], [0.229, -5.733, -12.21], [1.6, -8.162, -10.586], [0.015, -0.074, -10.609], [-4.781, -2.779, -10.581], [-1.609, -8.051, -10.612], [0.027, -10.837, -10.558], [-3.141, -5.427, -10.499], [-1.643, -2.724, -10.381], [0.058, -5.498, -10.322], [-3.152, -9.108, -9.993], [-0.004, -8.974, -9.969], [-4.706, -0.936, -9.963], [-0.022, -3.637, -9.822], [1.641, -6.444, -9.794], [-1.543, -0.855, -9.811], [-3.257, -3.638, -9.767], [-1.571, -6.33, -9.776], [-3.133, -9.099, -7.96], [-0.01, -9.067, -7.952], [-4.706, -0.919, -7.955], [-1.571, -0.898, -7.88], [-0.01, -3.63, -7.864], [1.6, -6.368, -7.843], [-3.168, -3.636, -7.842], [-1.582, -6.349, -7.846], [-0.011, -10.878, -7.349], [1.582, -8.2, -7.346], [-1.578, -8.187, -7.338], [-3.124, -10.892, -7.344], [0.013, -5.454, -7.3], [-1.581, -2.718, -7.301], [-4.736, -2.707, -7.296], [-3.147, -5.452, -7.26], [-1.574, -8.177, -5.437], [-3.144, -5.446, -5.388], [-4.724, -2.715, -5.412], [1.575, -8.185, -5.44], [0.004, -5.45, -5.412], [-1.577, -2.72, -5.414], [-3.149, 0.005, -5.445], [0.006, 0.001, -5.443], [-3.144, -9.083, -4.762], [1.573, -6.37, -4.756], [-0.004, -3.632, -4.753], [-0.0, -9.08, -4.764], [-1.568, -6.364, -4.754], [-3.15, -3.625, -4.748], [-4.717, -0.899, -4.757], [-1.573, -0.898, -4.768], [-3.145, -9.08, -2.798], [1.573, -6.356, -2.798], [0.0, -3.632, -2.798], [0.0, -9.08, -2.798], [-1.573, -6.356, -2.798], [-3.145, -3.632, -2.798], [-4.718, -0.908, -2.798], [-1.573, -0.908, -2.798], [-1.573, -8.172, -2.226], [-3.145, -5.448, -2.226], [-4.718, -2.724, -2.226], [1.573, -8.172, -2.226], [0.0, -5.448, -2.226], [-1.573, -2.724, -2.226], [-3.145, 0.0, -2.226], [0.0, 0.0, -2.226], [-1.573, -8.172, -0.334], [-3.145, -5.448, -0.334], [-4.718, -2.724, -0.334], [1.573, -8.172, -0.334], [0.0, -5.448, -0.334], [-1.573, -2.724, -0.334], [-3.145, 0.0, -0.334], [0.0, 0.0, -0.334], [-3.145, -9.08, 0.334], [1.573, -6.356, 0.334], [0.0, -3.632, 0.334], [0.0, -9.08, 0.334], [-1.573, -6.356, 0.334], [-3.145, -3.632, 0.334], [-4.718, -0.908, 0.334], [-1.573, -0.908, 0.334], [-3.145, -9.08, 2.3], [1.573, -6.356, 2.3], [0.0, -3.632, 2.3], [0.0, -9.08, 2.3], [-1.573, -6.356, 2.3], [-3.145, -3.632, 2.3], [-4.718, -0.908, 2.3], [-1.573, -0.908, 2.3], [-1.573, -8.172, 2.872], [-3.145, -5.448, 2.872], [-4.718, -2.724, 2.872], [1.573, -8.172, 2.872], [0.0, -5.448, 2.872], [-1.573, -2.724, 2.872], [-3.145, 0.0, 2.872], [0.0, 0.0, 2.872], [-1.574, -8.183, 4.759], [-3.142, -5.439, 4.759], [-4.712, -2.72, 4.774], [1.57, -8.18, 4.753], [0.001, -5.44, 4.764], [-1.571, -2.713, 4.764], [-3.145, -0.006, 4.773], [-0.009, -0.007, 4.768], [-3.151, -9.088, 5.428], [1.578, -6.366, 5.398], [-0.005, -3.616, 5.427], [0.001, -9.086, 5.435], [-1.573, -6.366, 5.405], [-3.131, -3.621, 5.434], [-4.725, -0.898, 5.446], [-1.576, -0.909, 5.465], [-1.557, -2.716, 8.062], [-3.116, -3.622, 7.402], [1.578, -8.184, 7.974], [-1.567, -6.37, 7.356], [-0.004, -3.612, 7.389], [0.001, -9.087, 7.391], [-4.739, -0.896, 7.41], [1.584, -6.37, 7.342], [0.016, -5.45, 7.868], [-1.585, -0.914, 7.445], [-4.704, -2.718, 7.952], [-3.141, -5.457, 7.897], [-0.023, -10.89, 8.005], [-6.31, 0.023, 8.023], [-3.154, -9.09, 7.374], [-1.584, -8.195, 7.957], [0.036, -5.468, 9.72], [-4.668, -2.737, 9.818], [-1.633, -0.766, 10.622], [-3.153, -5.493, 9.784], [-0.08, -10.887, 9.895], [1.562, -6.378, 10.44], [-1.6, -8.196, 9.825], [-3.149, -9.013, 10.748], [-0.046, 0.068, 9.928], [0.158, -3.752, 10.55], [-4.794, -0.916, 10.567], [-1.544, -6.362, 10.371], [-3.203, -3.728, 10.593], [1.573, -8.183, 9.865], [-1.519, -2.71, 10.044], [-0.047, -9.049, 10.65], [-1.464, -2.815, 12.384], [-0.657, -6.841, 12.568], [-5.387, -1.865, 12.797], [-2.563, -5.173, 12.922], [0.52, -8.957, 13.327], [-5.682, -4.304, 13.437], [-4.624, -6.676, 13.332], [0.831, -11.519, 13.255], [-2.574, -8.147, 13.839], [-1.462, -10.837, 14.189], [-3.863, -10.201, 14.43], [-3.61, -2.562, 14.55], [-1.491, -4.011, 15.022], [-0.429, -6.364, 15.082], [-6.71, -1.678, 15.094], [-0.72, -8.89, 15.521], [-3.624, -5.455, 15.522], [-4.654, -8.195, 15.924], [0.66, -10.871, 16.297], [-2.334, -7.466, 16.372], [-5.703, -3.742, 16.679], [-1.5, -12.272, 16.717], [-2.606, -9.94, 16.863], [-5.432, -6.232, 17.269], [-2.497, -2.823, 17.206], [-1.489, -5.52, 17.665], [-0.496, -8.215, 18.097], [-3.82, -4.811, 18.095], [-3.569, -11.998, 18.405], [-4.652, -9.653, 18.528], [-3.564, -7.297, 18.66], [-0.682, -3.574, 18.944], [-0.507, -11.085, 18.962], [-4.645, -2.882, 19.409], [-5.645, -5.557, 19.828], [-2.308, -2.167, 19.797], [-2.578, -9.347, 20.179], [-1.475, -7.002, 20.326], [-2.551, -4.652, 20.344], [-2.342, -11.825, 20.702], [0.667, -8.433, 20.77], [-4.662, -11.125, 21.137], [-6.804, -2.937, 21.528], [-0.718, -10.427, 21.562], [-3.526, -6.686, 21.975], [-4.632, -4.339, 21.956], [-3.593, -2.005, 22.044]]}}, {"contact_face": "(103)", "contact_strains_percent": [-3.6, -4.8], "area_angstrom2": 68.5, "formula": "Al32Ga41N73Si22Ta38", "electron_barrier_eV": 1.97, "hole_barrier_eV": 2.22, "interface_energy_J_per_m2": 2.3, "rough_electron_barrier_at_the_opposite_face_eV": 1.18, "k_mesh": [4, 4, 1], "largest_force_eV_per_angstrom": 0.041, "relaxation_settled": true, "thickest_mixed_layer_angstrom": 0.3, "contact_atoms": 60, "contact_atoms_over_3.6_angstrom_from_the_semiconductors": 38, "structure_from_the_learned_potential": {"lattice_angstrom": [[-6.291, 0.0, 0.0], [3.145, -10.896, 0.0], [-0.825, 4.321, 37.294]], "species": ["Ta", "Ta", "Si", "Si", "Ta", "Ta", "Ta", "Si", "Ta", "Ta", "Ta", "Ta", "Si", "Si", "Ta", "N", "N", "N", "N", "N", "N", "N", "N", "Ga", "Ga", "Ga", "Ga", "Ga", "Ga", "Ga", "Ga", "N", "N", "N", "N", "N", "N", "N", "N", "Al", "Al", "Al", "Al", "Al", "Al", "Al", "Al", "N", "N", "N", "N", "N", "N", "N", "N", "Ga", "Ga", "Ga", "Ga", "Ga", "Ga", "Ga", "Ga", "N", "N", "N", "N", "N", "N", "N", "N", "Al", "Al", "Al", "Al", "Al", "Al", "Al", "Al", "N", "N", "N", "N", "N", "N", "N", "N", "Ga", "Ga", "Ga", "Ga", "Ga", "Ga", "Ga", "Ga", "N", "N", "N", "N", "N", "N", "N", "N", "Al", "Al", "Al", "Al", "Al", "Al", "Al", "Al", "N", "N", "N", "N", "N", "N", "N", "N", "Ga", "Ga", "Ga", "Ga", "Ga", "Ga", "Ga", "Ga", "Al", "Al", "N", "N", "N", "N", "N", "N", "N", "Al", "Al", "N", "Al", "Al", "Al", "Al", "N", "N", "N", "N", "N", "Ga", "N", "Ga", "Ga", "Ga", "Ga", "Ga", "N", "Ga", "Ga", "N", "Ta", "Ga", "Si", "Ta", "Si", "N", "Ta", "Ta", "Si", "Ta", "Ta", "Ta", "Si", "Si", "Ta", "Ta", "Ta", "Si", "Ta", "Si", "Ta", "Si", "Ta", "Ta", "Ta", "Si", "Ta", "Si", "Ta", "Si", "Ta", "Ta", "Ta", "Si", "Ta", "Si", "Ta", "Si", "Ta", "Ta", "Ta", "Si", "Ta", "Si", "Ta", "Si", "Ta"], "cartesian_positions_angstrom": [[-3.048, -2.178, -14.968], [-0.939, -10.337, -14.555], [-0.636, -2.947, -14.449], [-3.09, -8.904, -14.244], [-4.173, -6.563, -14.221], [-1.014, -0.361, -13.995], [-1.082, -7.379, -13.65], [-3.942, -4.121, -13.54], [-0.008, -5.002, -12.79], [-5.099, -2.067, -12.721], [1.217, -8.774, -12.615], [-1.924, -2.845, -12.352], [-2.57, -5.541, -12.36], [-3.022, -0.434, -12.33], [-2.223, -10.015, -12.08], [0.052, -5.408, -10.688], [-1.632, -8.293, -10.654], [-4.763, -2.662, -10.597], [1.508, -8.215, -10.603], [-3.075, -5.483, -10.586], [0.011, -10.885, -10.504], [-1.62, -2.693, -10.391], [-3.078, -10.822, -10.351], [1.585, -6.37, -10.005], [-1.491, -6.435, -9.962], [0.012, -3.632, -9.881], [-3.241, -3.654, -9.844], [-1.517, -0.846, -9.816], [-0.058, -9.07, -9.819], [-4.692, -0.935, -9.742], [-3.223, -8.987, -9.718], [1.578, -6.362, -8.007], [-1.548, -6.376, -7.989], [0.003, -3.638, -7.935], [-3.169, -3.648, -7.922], [-1.568, -0.893, -7.879], [-0.008, -9.079, -7.892], [-4.702, -0.915, -7.832], [-3.16, -9.048, -7.827], [-3.138, -5.473, -7.364], [0.012, -5.457, -7.36], [-1.578, -2.73, -7.336], [3.148, -10.89, -7.277], [-1.568, -8.154, -7.29], [-4.727, -2.742, -7.283], [1.552, -8.142, -7.294], [-3.133, 0.003, -7.269], [-1.572, -8.164, -5.424], [-3.142, -5.457, -5.473], [-4.722, -2.732, -5.419], [1.562, -8.158, -5.426], [0.002, -5.451, -5.47], [-1.577, -2.73, -5.452], [-3.142, 0.006, -5.407], [-0.0, 0.004, -5.411], [-3.15, -9.071, -4.748], [1.573, -6.344, -4.754], [-0.008, -3.64, -4.756], [-0.002, -9.073, -4.739], [-1.57, -6.348, -4.756], [-3.143, -3.643, -4.758], [-4.718, -0.91, -4.743], [-1.571, -0.916, -4.746], [-3.145, -9.08, -2.798], [1.573, -6.356, -2.798], [0.0, -3.632, -2.798], [0.0, -9.08, -2.798], [-1.573, -6.356, -2.798], [-3.145, -3.632, -2.798], [-4.718, -0.908, -2.798], [-1.573, -0.908, -2.798], [-1.573, -8.172, -2.226], [-3.145, -5.448, -2.226], [-4.718, -2.724, -2.226], [1.573, -8.172, -2.226], [0.0, -5.448, -2.226], [-1.573, -2.724, -2.226], [-3.145, 0.0, -2.226], [0.0, 0.0, -2.226], [-1.573, -8.172, -0.334], [-3.145, -5.448, -0.334], [-4.718, -2.724, -0.334], [1.573, -8.172, -0.334], [0.0, -5.448, -0.334], [-1.573, -2.724, -0.334], [-3.145, 0.0, -0.334], [0.0, 0.0, -0.334], [-3.145, -9.08, 0.334], [1.573, -6.356, 0.334], [0.0, -3.632, 0.334], [0.0, -9.08, 0.334], [-1.573, -6.356, 0.334], [-3.145, -3.632, 0.334], [-4.718, -0.908, 0.334], [-1.573, -0.908, 0.334], [-3.145, -9.08, 2.3], [1.573, -6.356, 2.3], [0.0, -3.632, 2.3], [0.0, -9.08, 2.3], [-1.573, -6.356, 2.3], [-3.145, -3.632, 2.3], [-4.718, -0.908, 2.3], [-1.573, -0.908, 2.3], [-1.573, -8.172, 2.872], [-3.145, -5.448, 2.872], [-4.718, -2.724, 2.872], [1.573, -8.172, 2.872], [0.0, -5.448, 2.872], [-1.573, -2.724, 2.872], [-3.145, 0.0, 2.872], [0.0, 0.0, 2.872], [-1.577, -8.166, 4.778], [-3.153, -5.464, 4.785], [-4.716, -2.721, 4.772], [1.568, -8.166, 4.775], [0.01, -5.464, 4.776], [-1.575, -2.728, 4.816], [-3.154, 0.014, 4.769], [0.008, 0.014, 4.77], [-3.153, -9.059, 5.432], [1.57, -6.373, 5.468], [0.026, -3.662, 5.38], [-0.002, -9.061, 5.433], [-1.567, -6.358, 5.44], [-3.17, -3.661, 5.388], [-4.718, -0.9, 5.416], [-1.573, -0.866, 5.366], [-1.565, -2.718, 7.562], [1.554, -8.185, 8.044], [-3.171, -9.064, 7.404], [-1.57, -0.901, 7.363], [0.004, -3.641, 7.382], [-0.001, -9.07, 7.408], [-1.556, -6.345, 7.407], [-4.717, -0.921, 7.383], [-3.146, -3.648, 7.434], [-3.143, -10.88, 7.922], [0.002, -10.886, 7.927], [1.572, -6.356, 7.477], [-1.586, -8.165, 7.961], [-4.738, -2.731, 7.951], [-0.012, -5.434, 8.032], [-3.115, -5.483, 8.0], [-3.134, -10.902, 9.788], [0.029, -10.909, 9.795], [-1.621, -8.152, 9.83], [-4.724, -2.779, 9.833], [-0.006, -5.375, 9.929], [-3.135, -3.65, 10.392], [-3.058, -5.468, 9.921], [1.586, -6.307, 10.502], [-4.694, -0.926, 10.412], [-1.548, -0.758, 10.591], [-0.167, -9.155, 10.622], [-3.106, -9.114, 10.624], [1.531, -8.191, 10.029], [-1.491, -6.422, 10.74], [0.157, -3.663, 10.898], [-1.576, -2.683, 10.749], [1.244, -8.17, 12.682], [-4.566, -0.982, 12.756], [2.273, -10.605, 12.876], [-1.731, -2.275, 12.978], [-4.673, -5.577, 12.938], [-1.478, -4.318, 13.093], [-1.785, -9.064, 13.208], [-0.806, -6.22, 13.518], [-3.122, -7.042, 13.934], [0.367, -3.683, 14.055], [0.325, -10.797, 14.539], [-2.874, -4.588, 14.622], [-3.832, -2.247, 14.716], [-0.009, -8.274, 14.881], [-6.056, -0.84, 14.997], [2.354, -9.006, 15.347], [1.35, -6.339, 15.726], [-1.604, -9.7, 15.807], [-1.798, -2.542, 16.248], [-0.752, -4.884, 16.256], [-1.872, -7.216, 16.29], [-1.547, -0.054, 16.729], [-4.919, -3.458, 16.766], [-3.894, -0.76, 17.129], [0.232, -8.966, 17.509], [0.071, -1.456, 17.59], [-2.847, -5.186, 17.872], [-3.918, -7.537, 17.955], [-2.83, -9.884, 18.109], [-3.1, -2.715, 18.453], [0.243, -6.109, 18.424], [-0.761, -3.418, 18.868], [-1.764, -0.732, 19.296], [-4.719, -4.134, 19.29], [-1.834, -7.845, 19.628], [-0.747, -10.192, 19.745], [-4.969, -1.656, 19.849], [-1.582, -5.381, 20.138], [1.393, -8.757, 20.203], [-3.907, -6.081, 20.593], [-2.895, -3.374, 20.993], [0.048, -6.774, 21.027], [-2.804, -10.514, 21.386], [-0.782, -1.945, 21.48], [0.279, -4.292, 21.517], [-3.075, -8.032, 21.929], [-2.908, -0.493, 21.945]]}, "structure_relaxed_in_r2scan": {"lattice_angstrom": [[-6.291, 0.0, 0.0], [3.145, -10.896, 0.0], [-0.922, 4.322, 37.364]], "species": ["Ta", "Ta", "Si", "Si", "Ta", "Ta", "Ta", "Si", "Ta", "Ta", "Ta", "Ta", "Si", "Si", "Ta", "N", "N", "N", "N", "N", "N", "N", "N", "Ga", "Ga", "Ga", "Ga", "Ga", "Ga", "Ga", "Ga", "N", "N", "N", "N", "N", "N", "N", "N", "Al", "Al", "Al", "Al", "Al", "Al", "Al", "Al", "N", "N", "N", "N", "N", "N", "N", "N", "Ga", "Ga", "Ga", "Ga", "Ga", "Ga", "Ga", "Ga", "N", "N", "N", "N", "N", "N", "N", "N", "Al", "Al", "Al", "Al", "Al", "Al", "Al", "Al", "N", "N", "N", "N", "N", "N", "N", "N", "Ga", "Ga", "Ga", "Ga", "Ga", "Ga", "Ga", "Ga", "N", "N", "N", "N", "N", "N", "N", "N", "Al", "Al", "Al", "Al", "Al", "Al", "Al", "Al", "N", "N", "N", "N", "N", "N", "N", "N", "Ga", "Ga", "Ga", "Ga", "Ga", "Ga", "Ga", "Ga", "Al", "Al", "N", "N", "N", "N", "N", "N", "N", "Al", "Al", "N", "Al", "Al", "Al", "Al", "N", "N", "N", "N", "N", "Ga", "N", "Ga", "Ga", "Ga", "Ga", "Ga", "N", "Ga", "Ga", "N", "Ta", "Ga", "Si", "Ta", "Si", "N", "Ta", "Ta", "Si", "Ta", "Ta", "Ta", "Si", "Si", "Ta", "Ta", "Ta", "Si", "Ta", "Si", "Ta", "Si", "Ta", "Ta", "Ta", "Si", "Ta", "Si", "Ta", "Si", "Ta", "Ta", "Ta", "Si", "Ta", "Si", "Ta", "Si", "Ta", "Ta", "Ta", "Si", "Ta", "Si", "Ta", "Si", "Ta"], "cartesian_positions_angstrom": [[-3.016, -2.244, -15.072], [-0.899, -10.345, -14.583], [-0.608, -3.006, -14.426], [-3.09, -8.97, -14.308], [-4.142, -6.599, -14.272], [-0.996, -0.415, -14.006], [-1.061, -7.42, -13.698], [-3.926, -4.17, -13.598], [0.033, -5.078, -12.84], [-4.987, -2.043, -12.754], [1.271, -8.712, -12.614], [-2.041, -2.85, -12.407], [-2.544, -5.579, -12.386], [-2.985, -0.37, -12.321], [-2.352, -10.238, -12.112], [0.056, -5.407, -10.677], [-1.616, -8.262, -10.543], [-4.762, -2.677, -10.563], [1.516, -8.213, -10.589], [-3.06, -5.485, -10.593], [0.016, -10.893, -10.475], [-1.622, -2.712, -10.427], [-3.115, -10.816, -10.3], [1.596, -6.362, -10.022], [-1.475, -6.424, -9.952], [0.003, -3.638, -9.904], [-3.232, -3.668, -9.857], [-1.538, -0.884, -9.807], [-0.053, -9.071, -9.822], [-4.695, -0.943, -9.77], [-3.198, -8.967, -9.728], [1.579, -6.361, -7.989], [-1.548, -6.363, -7.952], [-0.001, -3.636, -7.922], [-3.166, -3.647, -7.912], [-1.575, -0.908, -7.858], [-0.001, -9.083, -7.868], [-4.706, -0.912, -7.833], [-3.164, -9.05, -7.811], [-3.138, -5.471, -7.365], [0.015, -5.452, -7.36], [-1.578, -2.738, -7.333], [3.144, -10.889, -7.293], [-1.566, -8.155, -7.302], [-4.729, -2.738, -7.3], [1.553, -8.144, -7.296], [-3.137, 0.002, -7.276], [-1.571, -8.165, -5.416], [-3.142, -5.456, -5.458], [-4.72, -2.731, -5.416], [1.564, -8.158, -5.412], [0.006, -5.45, -5.454], [-1.576, -2.731, -5.436], [-3.143, 0.004, -5.398], [-0.0, 0.002, -5.407], [-3.149, -9.072, -4.757], [1.575, -6.345, -4.758], [-0.004, -3.639, -4.762], [-0.002, -9.073, -4.747], [-1.568, -6.349, -4.763], [-3.145, -3.642, -4.763], [-4.718, -0.91, -4.751], [-1.571, -0.915, -4.753], [-3.145, -9.08, -2.798], [1.573, -6.356, -2.798], [0.0, -3.632, -2.798], [0.0, -9.08, -2.798], [-1.573, -6.356, -2.798], [-3.145, -3.632, -2.798], [-4.718, -0.908, -2.798], [-1.573, -0.908, -2.798], [-1.573, -8.172, -2.226], [-3.145, -5.448, -2.226], [-4.718, -2.724, -2.226], [1.573, -8.172, -2.226], [0.0, -5.448, -2.226], [-1.573, -2.724, -2.226], [-3.145, 0.0, -2.226], [0.0, 0.0, -2.226], [-1.573, -8.172, -0.334], [-3.145, -5.448, -0.334], [-4.718, -2.724, -0.334], [1.573, -8.172, -0.334], [0.0, -5.448, -0.334], [-1.573, -2.724, -0.334], [-3.145, 0.0, -0.334], [0.0, 0.0, -0.334], [-3.145, -9.08, 0.334], [1.573, -6.356, 0.334], [0.0, -3.632, 0.334], [0.0, -9.08, 0.334], [-1.573, -6.356, 0.334], [-3.145, -3.632, 0.334], [-4.718, -0.908, 0.334], [-1.573, -0.908, 0.334], [-3.145, -9.08, 2.3], [1.573, -6.356, 2.3], [0.0, -3.632, 2.3], [0.0, -9.08, 2.3], [-1.573, -6.356, 2.3], [-3.145, -3.632, 2.3], [-4.718, -0.908, 2.3], [-1.573, -0.908, 2.3], [-1.573, -8.172, 2.872], [-3.145, -5.448, 2.872], [-4.718, -2.724, 2.872], [1.573, -8.172, 2.872], [0.0, -5.448, 2.872], [-1.573, -2.724, 2.872], [-3.145, 0.0, 2.872], [0.0, 0.0, 2.872], [-1.578, -8.161, 4.77], [-3.149, -5.45, 4.77], [-4.708, -2.722, 4.758], [1.567, -8.152, 4.764], [0.014, -5.453, 4.77], [-1.568, -2.726, 4.753], [-3.145, 0.017, 4.758], [0.001, 0.015, 4.758], [-3.161, -9.06, 5.43], [1.582, -6.353, 5.48], [0.008, -3.633, 5.418], [0.002, -9.06, 5.433], [-1.569, -6.34, 5.442], [-3.135, -3.636, 5.432], [-4.716, -0.902, 5.41], [-1.573, -0.907, 5.401], [-1.54, -2.71, 7.942], [1.547, -8.177, 8.063], [-3.182, -9.051, 7.388], [-1.574, -0.905, 7.341], [0.017, -3.631, 7.363], [-0.006, -9.053, 7.395], [-1.56, -6.328, 7.398], [-4.717, -0.903, 7.36], [-3.117, -3.634, 7.39], [-3.158, -10.879, 7.906], [0.01, -10.883, 7.914], [1.593, -6.353, 7.482], [-1.599, -8.145, 7.948], [-4.7, -2.734, 7.93], [0.001, -5.42, 8.01], [-3.104, -5.426, 8.046], [-3.16, -10.867, 9.761], [0.022, -10.891, 9.777], [-1.644, -8.121, 9.799], [-4.672, -2.747, 9.803], [0.017, -5.389, 9.903], [-3.067, -3.526, 10.602], [-3.055, -5.399, 9.979], [1.608, -6.275, 10.521], [-4.721, -0.9, 10.349], [-1.555, -0.868, 10.53], [-0.235, -9.171, 10.598], [-3.107, -9.12, 10.619], [1.499, -8.186, 10.086], [-1.485, -6.389, 10.72], [0.07, -3.572, 10.616], [-1.483, -2.695, 9.827], [1.198, -8.263, 12.657], [-4.543, -1.077, 12.709], [2.156, -10.749, 12.87], [-1.9, -2.384, 13.045], [-4.76, -5.679, 12.95], [-1.599, -4.372, 13.0], [-1.909, -9.234, 13.202], [-0.886, -6.282, 13.529], [-3.182, -7.138, 13.879], [0.253, -3.774, 14.023], [0.228, -10.909, 14.579], [-2.934, -4.693, 14.642], [-3.94, -2.356, 14.705], [-0.09, -8.355, 14.84], [-6.123, -0.925, 14.987], [2.276, -9.073, 15.34], [1.292, -6.43, 15.727], [-1.683, -9.777, 15.808], [-1.872, -2.62, 16.23], [-0.825, -4.972, 16.224], [-1.962, -7.304, 16.282], [-1.622, -0.116, 16.735], [-4.996, -3.541, 16.768], [-3.966, -0.831, 17.145], [0.153, -9.018, 17.527], [-0.003, -1.529, 17.587], [-2.922, -5.262, 17.885], [-3.989, -7.605, 17.978], [-2.9, -9.943, 18.105], [-3.162, -2.777, 18.458], [0.156, -6.175, 18.411], [-0.832, -3.477, 18.882], [-1.828, -0.778, 19.313], [-4.789, -4.194, 19.304], [-1.904, -7.9, 19.64], [-0.819, -10.245, 19.768], [-5.048, -1.705, 19.844], [-1.657, -5.43, 20.153], [1.324, -8.814, 20.23], [-3.979, -6.125, 20.612], [-2.957, -3.41, 21.025], [-0.016, -6.819, 21.054], [-2.89, -10.545, 21.394], [-0.84, -1.972, 21.527], [0.199, -4.334, 21.52], [-3.146, -8.066, 21.976], [-2.986, -0.555, 21.965]]}}], "notes_on_the_results": {"notes": ["the search could add or remove atoms at the chemical potentials given, as if from a reservoir, and the interface energy includes what that gained; had the two crystals been their only source, with pure elements left over or the alloy's proportions shifted, the same cells would give 2.31 J/m², or less if those elements reacted in turn"]}, "run_times": ["structure search with the learned potential PET-MAD, 2 runs (206 to 209 atoms): 923 to 956 s each on 16 vCPUs (AMD EPYC).", "r²SCAN relaxation in our DFT code, 2 runs (206 to 209 atoms): 463 to 540 s each on 16 vCPUs (AMD EPYC).", "r²SCAN single point in our DFT code (209 atoms): 2,237 s on 16 vCPUs (Intel Xeon).", "r²SCAN single point in our DFT code (206 atoms): 229 s on 16 vCPUs (AMD EPYC)."]}